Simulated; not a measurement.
{"formula": "LuAuAl", "space_group": "P-62m", "property": "a calculation that gave no result", "of": {"calculation": "a search for hops in a learned potential", "settings": {"ion": "Al", "by": "vacancy"}}, "method": {"name": "a search for hops in a learned potential, for the crystal as relaxed in r²SCAN", "program": "UPET 0.3.1, and the DFT code"}, "structure": {"cell": {"a": 7.129, "c": 4.048}, "sites": [["Lu", "3f", 0.4144, 0, 0], ["Au", "1a", 0, 0, 0], ["Au", "2d", "1/3", "2/3", 0.5], ["Al", "3g", 0.7577, 0, 0.5]], "relaxed_in": "r²SCAN", "starting_structure": "a calculated one from the Materials Project"}, "ground_state": {"method": "r²SCAN", "program": "dft", "energy_above_hull_meV_per_atom": 0, "magnetic_order": "none"}, "notes_on_the_results": {"notes": ["No barrier is given for Al by vacancies, since the lowest path that was found between Al's own sites needs a hop of 4.05 Å, while Lu's lie 3.18 Å from them, so that a cycle of jumps through those, which isn't tried, may be lower. So DFT had no sound path to calculate. The search ran in the learned potential PET-MAD, in a supercell of 54 atoms that repeats every 10.8 Å, with the crystal's lattice held. The vacancy and its saddles were then relaxed again in a cell of 324 atoms (17.7 Å), whose energies are given. Energies are counted from the vacancy's lowest form. The lowest hops are one of 2.99 Å along ⟨1 −1 0⟩, with its saddle at 1.05 eV; one of 4.05 Å along c, at 2.85 eV; one of 4.78 Å along ⟨2 −1 0⟩, at 4.00 eV; one of 5.03 Å, at 4.21 eV. Of 5 candidate hops, 4 were followed to a saddle. As the potential relaxes them, without DFT, the hops that it followed to a saddle cross the crystal along c at 2.85 eV, which fails a check and may be far off. That figure doesn't count as a value. Every barrier, place, length and energy here, but the perfect crystal's, comes from structures that the learned potential relaxed and DFT didn't. Within one search, any second potential only recalculates the energies, with no atom moved, and its figures aren't given here."]}, "run_times": {"this_calculation": ["The learned potential PET-MAD, relaxations and nudged elastic bands for a vacancy's hops, then single points of the smaller cell in PET-OMat (53 atoms, at least 4 paths, minima and saddles relaxed again with 323 atoms): 11 min on 16 vCPUs (AMD EPYC)."]}}